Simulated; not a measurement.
{"formula": "SrCa3Pd", "space_group": "Pm-3m", "property": "orbital make-up of the electronic states", "method": {"name": "r²SCAN, with Löwdin's projections of the states", "program": "our DFT code", "known_error": "In our tests on 61 crystals, our DFT code and VASP agreed within 0.05 eV on a centre and 1 point on a share nine times in ten, but another choice of orbitals often changes a share by 10 to 60% of itself, and typically moves a centre by 0.1 eV, or by 0.3 for an early metal's d and 0.7 for a metal's p."}, "notes": ["Our DFT code projects the states on free atoms' orbitals, made orthogonal by Löwdin's method, and our own script averages over energy, so counts and shares are approximate."], "caution": "Some of these results are doubtful; see the notes after them.", "structure": {"cell": {"a": 5.754}, "sites": [["Sr", "1a", 0, 0, 0], ["Ca", "3c", 0, 0.5, 0.5], ["Pd", "1b", 0.5, 0.5, 0.5]], "relaxed_in": "r²SCAN", "starting_structure": "a calculated one from the Alexandria database"}, "values": {"filled_shells": null, "shares_at_the_fermi_level_percent": null}, "ground_state": {"method": "r²SCAN", "program": "our DFT code", "energy_above_hull_meV_per_atom": 30, "magnetic_order": "ferromagnetic"}, "notes_on_the_results": {"notes": ["A run for this analysis departs from the ground state's: a moment differs by 0.35 μB. So one of the two isn't converged, or they are in different states. For that reason its figures, which follow, don't count as the crystal's values. Filled states per atom, of the shells that this analysis covers, with their centre, and in brackets their mean energies around the 10% and the 90% mark: Pd 4d, 9.7 electrons at −3.11 eV (−3.26 to −2.94). Energies are from the Fermi level, and states are counted down to −12 eV. A shell may have gaps between its marks, and a little weight in a distant band can pull either one far out.", "A run for this analysis departs from the ground state's: a moment differs by 0.35 μB. So one of the two isn't converged, or they are in different states. For that reason its figures, which follow, don't count as the crystal's values. States at the Fermi level, per eV and per atom of each element: Sr 4d 0.791, Ca 3d 0.321 and Pd 4d 0.038. So the states there are 33% Sr 4d, 40% Ca 3d, 2% Pd 4d and 26% in other orbitals. The d shells of Sr and Ca are wide enough to take in part of their neighbours' states, so their shares can be too high. All the states, of both spins, per eV and atom: 0.486 at the Fermi level. Below it they average 0.735 over 0.3 eV and 0.589 over 1.5 eV, and above it 0.557 and 1.006. Within 1.5 eV of the Fermi level, and averaged over about 0.1 eV, that density is highest (2.07) at the upper end of that range. It is lowest (0.42) at −1.10 eV.", "The remaining notes are on the crystal's structure and ground state.", "DFT often gives a metal weak moments that the real one lacks, so this one's may not be real."]}, "run_times": {"this_property": ["Our DFT code, r²SCAN single point with density of states, 4 runs (5 atoms, 6×6×6 k-mesh, 12×12×12 k-mesh for the density of states, spin-polarised): 42 to 62 s each on 4 vCPUs (AMD EPYC), summing to 3.3 min.", "Our DFT code, r²SCAN single point with density of states, 4 runs (5 atoms, 10×10×10 k-mesh, 12×12×12 k-mesh for the density of states, spin-polarised): 25 to 32 s each on 16 vCPUs (AMD EPYC), summing to 1.9 min.", "Together these used 44 vCPU-minutes.", "Of these, the runs added for the analysis of the shells (methods run: r²SCAN) used 22 vCPU-minutes.", "Of these, the runs added for the analysis of the Fermi level (methods run: r²SCAN) used 21 vCPU-minutes.", "A calculation may also rest on runs that weren't added for it."]}}